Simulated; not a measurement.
{"formula": "CuGeTeO6", "space_group": "C2/c", "property": "orbital make-up of the electronic states", "method": {"name": "r²SCAN+U (U = 3 eV on Cu), with Löwdin's projections of the states", "program": "our DFT code", "known_error": "In our tests on eleven compounds of Cr to Ni, VASP's U, which acts on other orbitals than our DFT code's, gave the d states 1 to 9 points more of the valence edge, in one made the lowest empty state another band's, and moved the d states' centre up by up to 0.4 eV and the anion's p down by up to 0.6 in the five where those were compared, while another choice of orbitals often changes a share by 10 to 60% of itself."}, "notes": ["Our DFT code projects the states on free atoms' orbitals, made orthogonal by Löwdin's method, and our own script averages over energy, so counts and shares are approximate.", "A shell's centre is the mean energy of the middle 80% of its filled states, over all its element's atoms, and its marks are the means around their 10% and 90% points. Its count includes its share of the bonds, so a formally empty shell has one too.", "What a shell has below the lowest energy that is counted, as in the 2s bands of N, O and F, is left out, so its count can be short.", "Energies are from the valence-band top, and states are counted down to −12 eV, or −17 for Ge 4s and Te 5s. A shell may have gaps between its marks, so its centre is a mean and needn't be a level. Weight in a distant band can pull a mark far out, and the centre too.", "The U lowers the filled states of the shell that it acts on and raises the empty ones, so these figures depend on its size.", "The shares of the highest filled and the lowest empty state are means over any states that are degenerate with them. Those within 0.3 eV can differ, since a flatter band nearby can outweigh that state.", "The rest of the states lies in shells that aren't named, such as most elements' outer s, or in no orbital, as between the atoms. Most metals' empty p shells aren't projected on, so their neighbours' counts and shares take in part of that weight.", "These states are calculated without spin–orbit coupling, which would split Te 5p.", "The remaining notes are on the crystal's structure and ground state.", "In our tests on ten oxides and oxychlorides of divalent Cu, the gap in r²SCAN with a U missed measured ones by 0.4 eV on average, and was from 1.0 too narrow to 0.4 too wide.", "r²SCAN+U can choose the wrong magnetic order, or give one to a crystal that really has none.", "With a U, an order of the d orbitals can distort a crystal far more than it really does."], "caution": "The crystal's structure or ground state is in some doubt; see the notes after the results.", "structure": {"cell": {"a": 4.962, "b": 8.68, "c": 9.024, "beta": 90.41}, "sites": [["Cu", "4a", 0, 0, 0], ["Ge", "4e", 0, 0.3103, 0.25], ["Te", "4e", 0, 0.6422, 0.25], ["O", "8f", 0.143, 0.4754, 0.1348], ["O", "8f", 0.1711, 0.1557, 0.1308], ["O", "8f", 0.1848, 0.2042, 0.6384]], "relaxed_in": "r²SCAN+U (U = 3 eV on Cu)", "starting_structure": "a calculated one from the Alexandria database"}, "values": {"filled_shells": {"Cu 3d": {"electrons_per_atom": 9.1, "centre_eV": -3.24, "lower_mark_eV": -5.1, "upper_mark_eV": -1.3}, "Ge 4s": {"electrons_per_atom": 0.6, "centre_eV": -7.71, "lower_mark_eV": -10.1, "upper_mark_eV": -6.0}, "Ge 4p": {"electrons_per_atom": 0.9, "centre_eV": -4.65, "lower_mark_eV": -6.3, "upper_mark_eV": -2.6}, "Te 5s": {"electrons_per_atom": 0.7, "centre_eV": -9.72, "lower_mark_eV": -10.3, "upper_mark_eV": -7.5}, "Te 5p": {"electrons_per_atom": 1.3, "centre_eV": -5.42, "lower_mark_eV": -6.5, "upper_mark_eV": -3.0}, "O 2p": {"electrons_per_atom": 5.0, "centre_eV": -2.71, "lower_mark_eV": -6.4, "upper_mark_eV": -0.5}}, "shares_within_0.3_eV_of_the_valence_band_top_percent": {"O 2p": 88, "Cu 3d": 9, "the rest": 2}, "shares_within_0.3_eV_of_the_conduction_band_bottom_percent": {"Cu 3d": 73, "O 2p": 20, "Te 5s": 1, "the rest": 6}, "shares_of_the_highest_filled_state_percent": {"O 2p": 94, "Cu 3d": 5, "the rest": 1}, "shares_of_the_lowest_empty_state_percent": {"Cu 3d": 72, "O 2p": 17, "Te 5s": 1, "Ge 4s": 1, "Te 5p": 1, "Ge 4p": 1, "the rest": 8}}, "ground_state": {"method": "r²SCAN+U", "program": "our DFT code", "energy_above_hull_meV_per_atom": 31, "magnetic_order": "antiferromagnetic"}, "notes_on_the_results": {"notes": ["The remaining notes are on the crystal's structure and ground state.", "The crystal's relaxation began in space group P-31c with 18 atoms in the primitive cell, and didn't keep that symmetry.", "The electrons with a U may settle in several states, and this is the lowest that a search found in this cell."]}, "run_times": {"this_property": ["Our DFT code, r²SCAN+U single point with density of states (18 atoms, 108 k-points, 1,014-point k-mesh for the density of states, spin-polarised): 2.2 min on 16 vCPUs (AMD EPYC)."]}}